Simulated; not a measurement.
{"formula": "CuGaSe2", "space_group": "I-42d", "property": "sound speeds, the Debye temperature, and rough estimates of the thermal conductivity", "method": {"name": "Christoffel's equation for sound, starting from the crystal as relaxed in r²SCAN", "program": "VASP 6.6.1", "run_in": "r²SCAN", "by_quantity": ["Debye temperature, longitudinal speed of sound, transverse speed of sound: r²SCAN, from the elastic constants"], "in_general": "The elastic constants, from strained cells in the ground state's own method, give the speeds and the Debye temperature. Cahill's model gives the conductivity of a glass, and Slack's formula a rough one for the crystal, with no scattering calculated and the anharmonicity guessed from Poisson's ratio. In our test on 51 measured crystals, with r²SCAN's elastic constants, Slack's was typically off by a factor of 2.6, either way. The ground state's own program gives the stresses. Our own scripts fit the elastic constants to them, and apply the published formulas."}, "values": {"longitudinal_sound_speed_of_a_polycrystal_in_km/s": 4.51, "shear_sound_speed_of_a_polycrystal_in_km/s": 2.41, "Debye_mean_of_the_sound_speeds_in_km/s": 2.66, "highest_sound_speed_in_any_direction_in_km/s": 4.82, "lowest_sound_speed_in_any_direction_in_km/s": 1.9, "acoustic_impedance_of_a_polycrystal_in_MRayl": 25.0, "Debye_temperature_from_the_elastic_constants_in_K": 284, "least_lattice_thermal_conductivity_at_300_K_by_Cahill's_model_in_W/(m_K)": 0.62, "lattice_thermal_conductivity_at_300_K_by_Slack's_formula_in_W/(m_K)": 3.8}, "structure": {"cell": {"a": 5.606, "c": 11.099}, "sites": [["Cu", "4a", 0, 0, 0], ["Ga", "4b", 0, 0, 0.5], ["Se", "8d", 0.246, 0.25, 0.125]], "relaxed_in": "r²SCAN", "starting_structure": "a measured one from the Crystallography Open Database"}, "notes_on_the_results": {"notes": ["Sound, from the elastic constants by VASP's r²SCAN: in a polycrystal 4.51 km/s lengthwise and 2.41 in shear, from a bulk modulus of 70.0 GPa, a shear modulus of 32.2 GPa and a density of 5.55 g/cm³. Its acoustic impedance is 25.0 MRayl.", "The three waves' speeds in km/s are 4.17, 2.83 and 2.82 along a; 4.19, 2.82 and 2.82 along c. Over all directions they range from 1.90 to 4.82.", "Debye temperature: 284 K, from a mean speed of 2.66 km/s, which is over the single crystal's directions and weights the slowest waves most.", "Cahill's model gives 0.62 W/(m K) at 300 K for the conductivity that its lattice would have as a glass, which is roughly the least that it could have.", "Slack's formula gives 3.8 W/(m K) at 300 K, for 8 atoms in the primitive cell and a Grüneisen parameter of 1.78, which is only guessed from Poisson's ratio, 0.30. No scattering of phonons was calculated."]}, "run_times": {"this_calculation": ["The learned potential PET-OMat, finite-difference Hessian to precondition DFT's relaxation, 4 runs (8 atoms): 10 s each on 4 vCPUs (AMD EPYC), summing to 40 s.", "VASP, r²SCAN relaxation in a fixed cell for the elastic constants, 4 runs (8 atoms, 288 k-points, 3 steps): 6.4 to 9.1 min each on 16 vCPUs, summing to 30 min.", "Together these used 8.1 vCPU-hours."]}}